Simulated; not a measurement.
{"formula": "SeO2", "space_group": "P4_2/mbc", "property": "relaxed structure and ground state", "method": {"name": "PBE", "program": "VASP 6.6.1", "in_general": "The crystal is relaxed with density functional theory in VASP, a plane-wave PAW code, using PBE, a GGA functional, with spin. DFT starts from a learned potential's guess (PET-MAD or PET-OMat) where that lies near the starting structure, and from the starting structure too where the guess goes far. A few collinear magnetic orders are tried wherever a moment survives, and the relaxation keeps the starting symmetry unless such an order lowers it. All this is at 0 K, for perfectly ordered crystals, without zero-point energy, spin–orbit coupling, a Hubbard U or long-range dispersion forces. VASP gives the energies, forces and stresses, and our own optimiser moves the atoms and the cell, with the stress corrected for the finite cutoff."}, "structure": {"cell": {"a": 8.782, "c": 5.211}, "sites": [["Se", "8h", 0.1333, 0.2132, 0], ["O", "8g", 0.3606, 0.8606, 0.25], ["O", "8h", 0.0511, 0.8194, 0]], "relaxed_in": "PBE", "starting_structure": "a measured one from the Crystallography Open Database", "before_relaxation": {"space_group": "P4_2/mbc", "cell": {"a": 8.362, "c": 5.061}, "sites": [["Se", "8h", 0.1337, 0.2102, 0], ["O", "8g", 0.362, 0.862, 0.25], ["O", "8h", 0.0571, 0.8249, 0]]}}, "values": {"volume_Å3_per_atom": 16.75, "density_g_per_cm3": 3.67, "formation_energy_eV_per_atom": -0.675, "band_gap_eV": 3.32, "least_direct_gap_eV": 3.65, "magnetic_order": "none"}, "measured": ["Measured at 286 K: a = 8.362 Å and c = 5.061 Å (Ståhl et al., Zeitschrift für Kristallographie 202, 99, 1992; COD 9008418). The relaxed volume is 13.6% larger. In the measured cell, the relaxed fractional coordinates put every atom within 0.07 Å of its measured place."], "notes_on_the_results": {"notes": ["Relaxed SeO₂: space group P4_2/mbc, 24 atoms in the primitive cell, 16.75 Å³ per atom, 3.67 g/cm³", "Neighbours: Se has 3 O (1 at 1.64 and 2 at 1.84 Å) [SeO₃ trigonal pyramid]. O1 has 2 Se at 1.84 Å (123° apart). O2 has 1 Se at 1.64 Å.", "The strongest bonds, judged by their lengths, form chains, and the shortest contact between those is Se–O at 2.92 Å.", "Formation energy: −0.675 eV per atom, from trigonal Se (space group P3_121) and O₂ molecules.", "Magnetism: no moments survive from a start with parallel spins.", "Band gap (PBE): 3.32 eV, indirect, from Z to M. The least direct gap is 3.65 eV, at M."]}, "run_times": {"this_calculation": ["VASP, PBE single point (24 atoms, 16 k-points, spin-polarised, light settings): 56 s on 32 vCPUs (Intel Xeon).", "The learned potential PET-OMat, finite-difference Hessian to precondition DFT's relaxation, 2 runs (24 atoms): 9 to 10 s each on 4 vCPUs (AMD EPYC).", "VASP, PBE relaxation, 2 runs (24 atoms): 2.4 min (54 k-points, 3 steps) and 3.6 min (16 k-points, 6 steps) on 32 vCPUs.", "VASP, PBE single point with band energies (24 atoms, 24 k-points, bands at 33 k-points): 83 s on 32 vCPUs (Intel Xeon).", "Together these used 4.5 vCPU-hours."]}}